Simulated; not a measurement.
{"formula": "Na6FeCl8", "space_group": "Fm-3m", "property": "magnetic ordering temperature, exchange couplings and magnons", "method": {"name": "r²SCAN+U (U = 2.5 eV on Fe) fit to collinear orders' energies, with a classical Monte Carlo", "program": "The DFT code and UppASD 6.0.2", "known_error": "On oxides and fluorides with a U it was mostly too low, and came within a quarter of the measured ordering temperature for 7 of 9 in our first test but only 1 of 11 in a second, where it gave 0.1 to 2 times the measured one, and it was far too high for a ferromagnetic iodide."}, "notes": ["These values belong to the calculated collinear order, which may well not be the real one, and another order would have others.", "The couplings are from the energies of collinear orders, with the relaxed crystal held. 14 runs were made, in cells of up to 60 atoms. The k-meshes have 24 to 45 points.", "The magnons are from linear spin-wave theory without anisotropy.", "The Curie–Weiss temperature is much rougher than an ordering temperature, and can have the wrong sign where couplings compete.", "A coupling's neighbours are the number of such pairs that an atom of its first site has, on average.", "With the same couplings, quantum spins S would have mean-field and Curie–Weiss temperatures (S + 1)/S times as large as these classical ones.", "With a U the couplings and magnons may still be too strong. Classical spins order too low, which can hide that in the temperature.", "The remaining notes are on the crystal's structure and ground state.", "In our tests on five chlorides and bromides, the gap in r²SCAN with a U was up to 1.5 eV too narrow.", "r²SCAN+U can choose the wrong magnetic order, or give one to a crystal that really has none."], "caution": "Some of these results are doubtful; see the notes after them.", "values": {"neel_temperature_K": 0.38, "mean_field_temperature_K": 0.82, "curie_weiss_temperature_K": -2.1, "model_keeps_the_order": true, "magnon_bandwidth_meV": 0.19, "fastest_magnon_speed_km_per_s": 0.16, "slowest_magnon_speed_km_per_s": 0.01, "mean_spins_with_what_they_induce_μB": {"Fe": 4.0}, "chief_couplings": [{"pair": "Fe–Fe", "distance_Å": 7.86, "neighbours": 2, "spins": "opposed", "J_meV": -0.05}, {"pair": "Fe–Fe", "distance_Å": 7.88, "neighbours": 2, "spins": "opposed", "J_meV": -0.05}, {"pair": "Fe–Fe", "distance_Å": 7.88, "neighbours": 8, "spins": "half opposed", "J_meV": -0.04}]}, "structure": {"cell": {"a": 11.142}, "sites": [["Na", "24d", 0, 0.25, 0.25], ["Fe", "4a", 0, 0, 0], ["Cl", "8c", 0.25, 0.25, 0.25], ["Cl", "24e", 0.2266, 0, 0]], "relaxed_in": "r²SCAN+U (U = 2.5 eV on Fe)", "starting_structure": "a calculated one from the Materials Project"}, "ground_state": {"method": "r²SCAN+U", "program": "dft", "energy_above_hull_meV_per_atom": 0, "magnetic_order": "antiferromagnetic", "kind_of_order_is_decided_in_this_method": false}, "notes_on_the_results": {"notes": ["They are fitted to E = −Σ J e·e over pairs of unit vectors, so a positive J favours parallel spins. There are 4 couplings, out to 7.9 Å, which take in those of longer bonds. The fit misses the energies by 0.00 meV per spin, where those energies span 0.38 meV per spin. Its orbitals' filling has less symmetry than its atoms, so pairs that only the atoms' symmetry relates have couplings of their own, and the spins' order is given its best orientation to the orbitals. The model keeps that filling at every temperature.", "All of one atom's couplings add up to: Fe +0.21 meV. In such a sum each counts as positive where it favours this order. In the model, parallel spins lie 0.38 meV per spin above this order, with the structure held.", "In the model this order is stable against every small turn, so no spiral, canting or other order lies lower.", "In one direction its order has next to no stiffness, since its layers or chains are hardly coupled or since couplings cancel, and a lone layer or chain of such spins never quite orders. So the Monte Carlo's figure is only an estimate: the temperature at which the order spreads across the finite sample that was simulated, or across one of its layers. Whether and where the real crystal orders would depend on its anisotropy and on quantum fluctuations, which are left out. Couplings that oppose this order cancel 44% of those that favour it. The Monte Carlo's figure is sensitive to errors in that share.", "The remaining notes are on the crystal's structure and ground state.", "The magnetic order is undecided, since the lowest states are too close to rank with confidence. The spins lie 7.9 Å or more apart and hardly couple, so they would be paramagnetic at all but the lowest temperatures.", "The gap depends on the order: in r²SCAN+U and on the same k-points, another state, with a net moment of 4.0 μB per formula unit, has a gap that is 0.07 eV narrower."]}, "run_times": {"this_property": ["r²SCAN+U single point, 14 runs (spin-polarised): from 29 s (30 atoms, 45 k-points) to 3.7 min (60 atoms, 24 k-points) on 16 vCPUs (Intel Xeon), summing to 20 min.", "UppASD, classical Heisenberg Monte Carlo temperature scan with the model's ground state and spin waves (2 spins and 12 couplings per cell, supercells of some thousands of spins): 19 s on 16 vCPUs (AMD EPYC).", "Together these used 5.3 vCPU-hours."]}}